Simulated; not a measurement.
{"film": "amorphous Sc₂O₃", "guest": "Hf", "charge": "+4", "method": "Plane-wave PAW DFT in our DFT code, at Γ, in fixed periodic cells with one added atom of the guest. Many starts were proposed by a learned potential, and r²SCAN found every structure here, with a cutoff of 330 eV, coarse grids and a held total spin. Energies are single points at those structures, with a free spin and the program's search for lower electronic states, in r²SCAN, r²SCAN+rVV10 and PBEsol at 570 eV, and in HSE06 and DD-PBE0 at 510 eV. (The cutoffs are smooth, and the program's warnings quote their upper ends, 10% higher.) Another method may prefer another site, spin or path than r²SCAN's. DD-PBE0 is PBE0 with 1/ε∞ of exact exchange, here 0.23. A full shell with a wide gap was tested for a magnetic state only in r²SCAN. There is no spin–orbit coupling, and no thermal or zero-point term. A cell's highest filled and lowest empty Kohn–Sham levels are given where they lie at the guest, shifted for its images, which can put them outside the gap.", "cells": "The film is modelled by 6 periodic cells, with no surface, which were chosen from 11 for a low energy and a wide gap. First the learned potential PET-MAD-S 1.6 quenched them from the melt at a median rate of about 300 K/ps, with springs to keep hot anions from pairing. r²SCAN, in an earlier build of our DFT code, then aged each by keeping whichever of over 100 local disturbances lowered it, and r²SCAN+rVV10 relaxed it to zero stress. This record uses 1 of them. Cell 1 is left out, as its film partly crystallised during the searches.", "check_against_measurements": "This film and charge haven't been checked. In the method's main check, which it missed, singly charged ions' barriers in SiO₂ and As₂Se₃ were about a quarter too low. Six looser comparisons were from 56% too low to 31% too high, and four disputed or doubtful measurements were missed by factors of 2 to 9.", "known_errors": "Cells' barriers scatter by a median 21% of their mean. A missed chain leaves a barrier too high, and a missed site too low. Searched twice as hard from another seed, 11 barriers under 2.8 eV moved by a mean of 7% (37% at worst). Higher ones are usually too high: 11 moved by a mean of 12% (39% at worst), mostly downwards. The RPA, at r²SCAN's structures, differed from 113 full shells' barriers by a mean of 4%, and VASP's r²SCAN from 14 barriers by 1%. In cells four times as large, 9 barriers at charge +1 moved by a mean of 1.4%, and 3 other saddles weren't found again. Real films have rarer and deeper traps, and other defects, than a few small cells do.", "film_alone": {"atoms_in_a_cell": {"O": 63, "Sc": 42}, "density_g_per_cm3": 3.86, "r²SCAN_permittivity_at_Γ_as_a_median_of_three_cells": {"static": 20.17, "optical": 4.29}, "gap_at_Γ_eV": {"r²SCAN": 4.41, "r²SCAN+rVV10": 4.39, "PBEsol": 3.89, "HSE06": 5.64, "DD-PBE0": 6.2}}, "definitions": "A cell's barrier is the highest top on the lowest chain of hops found that takes the guest from its lowest site to a site at least 10 Å away, and counts from the lowest site. The search, in r²SCAN, pulled the guest from the low sites in many directions, ran elastic bands between some of them, converged the saddles that mattered, and relaxed to both sides of each. The other methods were run only at the first site and r²SCAN's one or two highest tops, so they can miss their own highest. It's that atom's own barrier, with no field and no other defect. The charge is the whole cell's, and the barrier has no correction for its images. The film's strain energy is that of its atoms as they stand, with the guest taken away, over the untouched film. Its lasting change compares the last site with the first, each emptied and relaxed. Two of the film's atoms count as bonded up to 0.33 Å over their covalent radii's sum, unless both are Si, Ge, B or P and they share two or more N, O or C neighbours. A bond is listed as broken or made only if their distance also changes by over 0.5 Å, and a metal's contacts with metals, Si or Ge aren't listed.", "this_charge's_mean_energy_over_the_stablest_at_mid-gap_eV": {"r²SCAN": 0.0, "HSE06": 0.0}, "mean_barrier_eV": {"r²SCAN+rVV10": 5.62, "PBEsol": 5.0, "HSE06": 5.58}, "methods_spread_percent_of_r²SCAN's": 11, "rates": {"about": "log₁₀ of the rate a second of such a move, from each method's mean barrier, with an assumed prefactor of 10¹³ a second, no field, and the film and the charge unchanged. An error of 0.2 eV is 1.5 powers of ten at 400 °C.", "100 °C": {"r²SCAN": -62.5, "r²SCAN+rVV10": -62.9, "PBEsol": -54.5, "HSE06": -62.4, "DD-PBE0": -62.5, "r²SCAN's_slowest_and_fastest_cells": [-62.5, -62.5]}, "400 °C": {"r²SCAN": -28.9, "r²SCAN+rVV10": -29.1, "PBEsol": -24.4, "HSE06": -28.8, "DD-PBE0": -28.9, "r²SCAN's_slowest_and_fastest_cells": [-28.9, -28.9]}}, "by_cell": {"cell 2": {"search": "10 paths that a learned potential proposed, 235 pulls and 10 bands met 262 sites and 46 converged saddles, in 19,923 force calls, of which the last 1,369 gained little or nothing.", "barrier_eV": {"r²SCAN+rVV10": 5.62, "PBEsol": 5.0, "HSE06": 5.58}, "r²SCAN": {"lowest_site": {"film's_bonds_changed": {"broken": {"Sc–O": 24}, "made": {"Sc–O": 26}}, "neighbours_Å": "O 1.96, O 2.06, O 2.11, O 2.12, O 2.20, O 2.23", "guest's_Bader_charge_e": 2.69, "cell's_moment_μB": 0, "film's_strain_energy_eV": 8.94, "atoms_within_3.6_Å_of_the_guest_xyz": "O -1.63 -1.01 -0.44; O 1.39 -0.97 -1.16; O 0.57 -1.10 1.71; O -0.56 1.45 -1.45; O -1.22 1.11 1.45; O 1.86 1.16 0.41; Sc -1.86 2.45 -0.13; Sc 1.83 -2.56 0.33; Sc 2.70 0.73 -1.54; Sc -3.06 -0.28 1.05; Sc 1.31 0.19 3.14"}, "highest_top": {"distance_from_the_lowest_site_Å": 4.5, "film's_bonds_changed_since_then": {"broken": {"Sc–O": 28}, "made": {"Sc–O": 27}}, "neighbours_Å": "O 1.92, O 1.97, O 1.99, O 1.99, O 2.42, O 2.81", "guest's_Bader_charge_e": 2.58, "cell's_moment_μB": 0, "film's_strain_energy_eV": 12.2, "atoms_within_3.6_Å_of_the_guest_xyz": "O -1.28 1.33 0.54; O -0.49 0.46 -1.86; O 1.83 0.77 -0.07; O -0.93 -1.60 0.74; O 1.66 -1.77 0.06; O 0.80 1.06 2.47; Sc 2.34 -0.56 1.62; Sc -1.33 2.29 -1.36; O -1.42 -2.17 -1.67; Sc 2.62 -0.92 -1.65; Sc 0.21 -3.18 -0.65; Sc -0.27 -1.26 -3.16; O 1.19 -1.70 2.93"}, "hops": [{"top_eV": 5.1, "top_is": "the highest point of a pull or a band, as no saddle converged", "neighbours_at_the_top_Å": "O 1.91, O 1.93, O 1.93, O 2.08, O 2.71", "next_site_eV": 2.63, "neighbours_there_Å": "O 1.96, O 2.05, O 2.10, O 2.13, O 2.21, O 2.30, O 2.47", "guest_moves_Å": 3.4, "film's_largest_move_Å": 2.5, "lesser_sites_passed": 13}, {"neighbours_at_the_top_Å": "O 1.92, O 1.97, O 1.99, O 1.99, O 2.42, O 2.81", "next_site_eV": 1.88, "neighbours_there_Å": "O 2.02, O 2.03, O 2.09, O 2.14, O 2.16, O 2.18", "guest_moves_Å": 3.5, "film's_largest_move_Å": 2.7, "lesser_sites_passed": 5}, {"top_eV": 4.93, "neighbours_at_the_top_Å": "O 1.97, O 2.02, O 2.09, O 2.21, O 2.27, O 2.29, O 2.50", "next_site_eV": 1.13, "neighbours_there_Å": "O 1.97, O 2.08, O 2.11, O 2.12, O 2.15, O 2.20", "guest_moves_Å": 0.9, "film's_largest_move_Å": 2.7, "lesser_sites_passed": 3}, {"top_eV": 5.27, "neighbours_at_the_top_Å": "O 1.99, O 1.99, O 2.02, O 2.07, O 2.51, O 2.69", "next_site_eV": 0.71, "neighbours_there_Å": "O 2.01, O 2.08, O 2.08, O 2.15, O 2.17, O 2.28", "guest_moves_Å": 6.8, "film's_largest_move_Å": 3.2, "lesser_sites_passed": 9}, {"top_eV": 3.7, "top_is": "the highest point of a pull or a band, as no saddle converged", "neighbours_at_the_top_Å": "O 1.96, O 2.07, O 2.08, O 2.09, O 2.12, O 2.36", "next_site_eV": 0.57, "neighbours_there_Å": "O 1.99, O 2.04, O 2.08, O 2.11, O 2.13, O 2.41", "guest_moves_Å": 0.4, "film's_largest_move_Å": 1.2, "lesser_sites_passed": 1}, {"top_eV": 3.1, "top_is": "the highest point of a pull or a band, as no saddle converged", "neighbours_at_the_top_Å": "O 2.02, O 2.06, O 2.11, O 2.12, O 2.25, O 2.35, O 2.44", "next_site_eV": 2.69, "neighbours_there_Å": "O 2.02, O 2.06, O 2.10, O 2.11, O 2.12, O 2.37, O 2.46", "guest_moves_Å": 1.8, "film's_largest_move_Å": 1.5, "lesser_sites_passed": 1}], "film's_bonds_changed_at_the_end": {"broken": {"Sc–O": 37}, "made": {"Sc–O": 35}}, "lasting_change_in_the_film_eV": 0.93}}}, "doubts": ["Some of these results are doubtful; see the notes after them."], "notes_on_the_results": {"doubts": ["The search in cell 2 was still finding lower chains or sites near its end."]}, "run_times": ["further relaxations at one charge, in r²SCAN at the searches' cutoff, in our DFT code (106 atoms): 82 s on one H100.", "a stretch of the search for hops, in r²SCAN at the searches' cutoff, in our DFT code, 2 runs (106 atoms): 307 to 1,441 s each on one H100.", "searches for saddles and their ends with a learned potential, and not DFT, 2 runs (106 atoms): 391 to 675 s each on one shared H100.", "saddles from proposed paths, in r²SCAN at the searches' cutoff, in our DFT code (106 atoms): 195 s on one H100.", "bands that could complete a lower chain, in r²SCAN at the searches' cutoff, in our DFT code (106 atoms): 66 s on one H100.", "single points in r²SCAN, with the search for lower states, in our DFT code, 4 runs (105 to 106 atoms): 188 to 586 s each on 8 vCPUs (AMD EPYC 9755).", "single points in r²SCAN, then r²SCAN+rVV10, then PBEsol, with the search for lower states, in our DFT code, 2 runs (106 atoms): 141 to 290 s each on 8 vCPUs (AMD EPYC 9755).", "single points in HSE06, then DD-PBE0, with the search for lower states, in our DFT code, 2 runs (106 atoms): 16 to 26 s each on one H100.", "relaxations of the film with the guest taken out, in r²SCAN at the searches' cutoff, in our DFT code (105 atoms): 727 s on 4 vCPUs (AMD EPYC 9755)."]}